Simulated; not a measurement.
{"formula": "MgIrAl", "space_group": "P-62m", "property": "orbital make-up of the electronic states", "method": {"name": "r²SCAN, with Löwdin's projections of the states", "program": "our DFT code", "known_error": "In our tests on 61 crystals, our DFT code and VASP agreed within 0.05 eV on a centre and 1 point on a share nine times in ten, but another choice of orbitals often changes a share by 10 to 60% of itself, and typically moves a centre by 0.1 eV, or by 0.3 for an early metal's d and 0.7 for a metal's p."}, "notes": ["Our DFT code projects the states on free atoms' orbitals, made orthogonal by Löwdin's method, and our own script averages over energy, so counts and shares are approximate.", "A shell's centre is the mean energy of the middle 80% of its filled states, over all its element's atoms, and its marks are the means around their 10% and 90% points. Its count includes its share of the bonds, so a formally empty shell has one too.", "Energies are from the Fermi level, and states are counted down to −12 eV, or −17 for Al 3p. A shell may have gaps between its marks, so its centre is a mean and needn't be a level. Weight in a distant band can pull a mark far out, and the centre too.", "Densities of states are of both spins, and are converged to about 5%, except beside narrow peaks and in dips. Those at the Fermi level are averaged over about 0.1 eV, so beside a steep edge they take in its tail.", "The rest of the states lies in shells that aren't named, such as most elements' outer s, or in no orbital, as between the atoms. Most metals' empty p shells aren't projected on, so their neighbours' counts and shares take in part of that weight.", "These states are calculated without spin–orbit coupling, which would split Ir 5d."], "structure": {"cell": {"a": 6.452, "c": 4.054}, "sites": [["Mg", "3f", 0.4224, 0, 0], ["Ir", "1a", 0, 0, 0], ["Ir", "2d", "1/3", "2/3", 0.5], ["Al", "3g", 0.7517, 0, 0.5]], "relaxed_in": "r²SCAN", "starting_structure": "a calculated one from the Alexandria database"}, "values": {"filled_shells": {"Ir 5d": {"electrons_per_atom": 8.5, "centre_eV": -2.6, "lower_mark_eV": -4.3, "upper_mark_eV": -1.4}, "Al 3p": {"electrons_per_atom": 2.3, "centre_eV": -3.94, "lower_mark_eV": -7.1, "upper_mark_eV": -0.9}}, "states_at_the_fermi_level_per_eV_per_atom": 0.31, "mean_states_per_eV_per_atom_in_ranges_from_the_fermi_level": {"−1.5 to 0 eV": 0.37, "−0.3 to 0 eV": 0.31, "0 to 0.3 eV": 0.3, "0 to 1.5 eV": 0.32}, "shares_at_the_fermi_level_percent": {"Ir 5d": 35, "Al 3p": 32, "the rest": 32}, "states_at_the_fermi_level_per_eV_per_atom_of_its_element": {"Ir 5d": 0.33, "Al 3p": 0.3}}, "ground_state": {"method": "r²SCAN", "program": "our DFT code", "energy_above_hull_meV_per_atom": 110, "magnetic_order": "none"}, "notes_on_the_results": {"notes": ["Within 1.5 eV of the Fermi level the density of states, per eV and atom and averaged over about 0.1 eV, is highest (0.54) at −1.10 eV. Within 1.5 eV of the Fermi level it is lowest (0.22) at the upper end of that range."]}, "run_times": {"this_property": ["Our DFT code, r²SCAN single point with density of states (9 atoms, 441 k-points, 2,304-point k-mesh for the density of states): 17 s on 16 vCPUs (Intel Xeon)."]}}